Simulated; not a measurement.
{"formula": "CaAg", "space_group": "Cmcm", "property": "Raman spectrum", "method": {"name": "harmonic modes at Γ, from force constants by perturbation theory in r²SCAN", "program": "The DFT code, with our own scripts for the modes and their symmetries", "known_error": "In our tests on 8 metals, half of 23 measured Raman lines were met within 2.1%, but three were 13 to 15% off."}, "notes": ["The lines' areas aren't calculated.", "The k-points can move a metal's low modes far: in our tests a denser mesh raised one by half in one metal, and made a large imaginary one real in another."], "caution": "Some of these results are doubtful; see the notes after them.", "values": {"lines_allowed_by_symmetry": 6, "strongest_line_cm-1": null, "strongest_line_percent_of_area": null, "strongest_line_efficiency_1e-9_per_cm_per_sr": null, "total_efficiency_1e-9_per_cm_per_sr": null, "lines": [{"frequency_cm-1": 78, "symmetry": "B1g", "kinetic_energy_and_motion": "Ag 98%"}, {"frequency_cm-1": 96, "symmetry": "Ag", "kinetic_energy_and_motion": "Ag 95%"}, {"frequency_cm-1": 106, "symmetry": "B3g", "kinetic_energy_and_motion": "Ag 82%, Ca 18%"}, {"frequency_cm-1": 145, "symmetry": "B1g", "kinetic_energy_and_motion": "Ca 98%"}, {"frequency_cm-1": 165, "symmetry": "B3g", "kinetic_energy_and_motion": "Ca 82%, Ag 18%"}, {"frequency_cm-1": 178, "symmetry": "Ag", "kinetic_energy_and_motion": "Ca 95%"}], "optical_modes_by_where_symmetry_allows_them": {"Raman": "2Ag + 2B1g + 2B3g", "infrared": "B1u + B2u + B3u"}}, "structure": {"cell": {"a": 4.103, "b": 11.287, "c": 4.63}, "sites": [["Ca", "4c", 0, 0.1416, 0.25], ["Ag", "4c", 0, 0.4267, 0.25]], "relaxed_in": "r²SCAN", "starting_structure": "a measured one from the Crystallography Open Database"}, "ground_state": {"method": "r²SCAN", "program": "dft", "energy_above_hull_meV_per_atom": 0, "magnetic_order": "none"}, "notes_on_the_results": {"notes": ["In r²SCAN the crystal has no gap, so any laser would be in resonance.", "A separate calculation of its harmonic spectrum, by frozen waves, found no imaginary mode at its own wavevectors."]}, "run_times": {"this_property": ["r²SCAN DFPT Γ-point phonons with their ground state (4 atoms, 1,920 k-points): 6.6 min on 16 vCPUs (Intel Xeon)."]}}